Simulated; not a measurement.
{"formula": "Ba3V2Se8", "space_group": "R-3m", "property": "Seebeck coefficient against doping and temperature", "of": {"carriers": "electrons"}, "method": {"name": "Boltzmann equation at a constant relaxation time, on r²SCAN's bands with spin–orbit coupling and without rVV10", "program": "The DFT code and BoltzTraP2 26.3.1", "known_error": "In our tests on 18 doped crystals with gaps under 1 eV in r²SCAN, it missed 76 measured coefficients by 24 μV/K in the median, and nine in ten by under 100. Our checks add no k-points between the lines that a note describes, so a value can occasionally be off by several times what they show, above all where many bands cross near an edge, as in a supercell."}, "notes": ["Each mass is that of one parabolic band with as many electrons and the same conductivity or Seebeck coefficient. Those are of the electrons alone, and count the undoped crystal's own among them.", "The values without an axis are for grains of all orientations side by side.", "While one sign of carrier conducts, the coefficient depends on how the relaxation time changes with energy, and not on its length. The second set of values has scattering in proportion to the density of states, which in doped crystals missed measurements by more, nearly always falling short, and sometimes had the wrong sign.", "The highest power factor is sought among the dopings of 10¹⁷ to 10²¹ per cm³ that give the coefficient the carriers' own sign, and leave the Fermi level within 0.5 eV of the gap.", "Doping only moves the Fermi level in the static crystal's bands, which is crude at 10²¹ per cm³. Phonon drag and polarons are left out, and whether the crystal can be so doped or so heated isn't calculated."], "caution": "Some of these results are doubtful; see the notes after them.", "values": {"net_doping_per_cm3": [1e+18, 1e+19, 1e+20, 1e+21], "seebeck_coefficient_microvolt_per_K": {"300 K": [-692, -493, -296, -103], "600 K": [-734, -544, -345, -144], "900 K": [292, -474, -375, -177]}, "seebeck_coefficient_with_scattering_by_density_of_states_microvolt_per_K": {"300 K": [-656, -457, -260, -72], "600 K": [-634, -519, -322, -126], "900 K": [548, 5, -352, -167]}, "seebeck_coefficient_by_axis_microvolt_per_K": {"a": {"300 K": [-692, -494, -296, -103], "600 K": [-730, -542, -344, -142], "900 K": [369, -439, -375, -178]}, "c": {"300 K": [-691, -493, -295, -104], "600 K": [-744, -546, -348, -148], "900 K": [-164, -548, -375, -175]}}, "conductivity_over_relaxation_time_1e18_per_ohm_m_s": {"300 K": [0.011, 0.11, 1.1, 9.0], "600 K": [0.0073, 0.073, 0.72, 6.1], "900 K": [0.033, 0.057, 0.52, 4.6]}, "conductivity_over_relaxation_time_by_axis_1e18_per_ohm_m_s": {"a": {"300 K": [0.011, 0.11, 1.1, 9.0], "600 K": [0.0073, 0.073, 0.71, 6.1], "900 K": [0.043, 0.058, 0.52, 4.5]}, "c": {"300 K": [0.011, 0.11, 1.1, 9.0], "600 K": [0.0074, 0.074, 0.73, 6.3], "900 K": [0.014, 0.055, 0.53, 4.7]}}, "undoped_seebeck_coefficient_microvolt_per_K": {"600 K": 603, "900 K": 447}, "undoped_seebeck_coefficient_with_scattering_by_density_of_states_microvolt_per_K": {"600 K": 812, "900 K": 538}, "undoped_seebeck_coefficient_by_axis_microvolt_per_K": {"a": {"600 K": 678, "900 K": 485}, "c": {"600 K": -366, "900 K": 133}}, "undoped_conductivity_over_relaxation_time_1e18_per_ohm_m_s": {"600 K": 0.0013, "900 K": 0.043}, "undoped_conductivity_over_relaxation_time_by_axis_1e18_per_ohm_m_s": {"a": {"600 K": 0.0018, "900 K": 0.058}, "c": {"600 K": 0.00028, "900 K": 0.014}}, "undoped_carriers_of_each_sign_per_cm3": {"600 K": 2.6e+16, "900 K": 1.1e+18}, "fermi_level_above_the_conduction_band_bottom_eV": {"300 K": [-0.15, -0.09, -0.03, 0.05], "600 K": [-0.36, -0.24, -0.12, 0.02], "900 K": [-0.54, -0.4, -0.22, -0.03]}, "conductivity_mass_in_electron_masses": {"300 K": [2.6, 2.6, 2.7, 3.1], "600 K": [3.9, 3.9, 3.9, 4.6], "900 K": [5.3, 5.3, 5.4, 6.2]}, "seebeck_mass_in_electron_masses": {"300 K": [4.6, 4.6, 4.6, 3.7], "600 K": [3.4, 3.4, 3.4, 2.9], "900 K": [2.9, 2.9, 2.9, 2.6]}, "highest_power_factor_over_relaxation_time_1e10_W_per_m_K2_s": {"300 K": 13, "600 K": 14, "900 K": 15}, "doping_at_that_power_factor_per_cm3": {"300 K": 4e+20, "600 K": 6e+20, "900 K": 8e+20}, "seebeck_coefficient_at_that_power_factor_microvolt_per_K": {"300 K": -179, "600 K": -195, "900 K": -197}, "gap_of_these_bands_eV": 0.97}, "structure": {"cell": {"a": 6.942, "c": 27.347}, "sites": [["Ba", "3a", 0, 0, 0], ["Ba", "6c", 0, 0, 0.2099], ["V", "6c", 0, 0, 0.4075], ["Se", "6c", 0, 0, 0.3251], ["Se", "18h", 0.1595, 0.8405, 0.1052]], "relaxed_in": "r²SCAN+rVV10", "starting_structure": "a calculated one from the Open Quantum Materials Database"}, "ground_state": {"method": "r²SCAN+rVV10", "program": "dft", "energy_above_hull_meV_per_atom": 14, "magnetic_order": "none"}, "notes_on_the_results": {"notes": ["The undoped crystal's own electrons and holes change the coefficient by 10 μV/K or more up to 10¹⁹ per cm³ at 900 K, and the second set's often at heavier doping and lower temperature too. Those values, of which some even have their sign reversed, hang on the gap, and on giving electrons and holes the same relaxation time. r²SCAN usually makes a gap too narrow. HSE06 gives these bands a gap of 1.50 eV.", "The bands have a gap of 0.97 eV, against a gap of 0.98 eV without spin–orbit coupling.", "Within 0.3 eV of their bottom, the conduction bands have minima at the zone-boundary point k = (0.5, 0, 0.5) (3 valleys), at a point near k = (0, 0, 1) (2 valleys, 0.21 eV higher) and at the zone-boundary point k = (0, 0, 1.5) (one valley, 0.25 eV higher). Here k is in the reciprocal axes of the conventional cell. Valleys with a barrier of under 15 meV between them count as one. Where two bands cross, the interpolation can make the crossing look like a valley.", "The sums count the calculated bands' states within 1.2 eV of the band edges, with BoltzTraP2's limit on the Fermi function's argument (fd._FD_XMAX) set to 60. For the second set, our script finds the mean squared velocity at each energy in bins of 0.005 meV, on up to eight randomly shifted k-meshes.", "BoltzTraP2 interpolated the bands from 201 k-points that symmetry leaves distinct, and misses further points near the edges by about 1 meV. The crystal's lattice planes lie up to 9.1 Å apart, so each k-point near a band edge was put on a line of 12 across the zone, at right angles to those planes. As a check, the sums were repeated with lines of half as many, and with a Fourier series that is smoother from one line to the next, each time with other random shifts. That changes the given tables of Seebeck coefficients and conductivities by 4% or less, with a coefficient's size taken as at least 86 μV/K and at most 500.", "The undoped values hang on the gap, and the coefficient above all on the assumption that electrons and holes have the same relaxation time. At 600 K they hold only for a perfect crystal, since a real one's defects can outnumber so few carriers. At 300 K so few carriers cross the gap that they aren't given.", "The remaining notes are on the crystal's structure and ground state.", "At its size, the gap in r²SCAN+rVV10 is typically 20 to 40% too narrow, by our tests, and can be under half the real one."]}, "run_times": {"this_property": ["r²SCAN single point, 2 runs (13 atoms): 9 s (25 k-points) and 16 s (108 k-points) on 4 vCPUs (AMD EPYC).", "r²SCAN single point with band energies, 3 runs (13 atoms, 25 k-points): from 11 s (bands at 7 k-points) to 22 s (bands at 40 k-points) on 4 vCPUs (AMD EPYC), summing to 54 s.", "r²SCAN+SOC single point with band energies, 3 runs (13 atoms, 25 k-points): from 14 s (bands at 15 k-points) to 72 s (bands at 101 k-points) on 16 vCPUs, summing to 1.8 min.", "r²SCAN+SOC single point with band energies (13 atoms, 25 k-points, bands at 111 k-points): 5.7 min on 16 vCPUs (Intel Xeon).", "BoltzTraP2, band interpolation and Boltzmann transport, 3 runs (13 atoms, 14 bands): from 12 s to 17 s (both of those: 201 irreducible k-points) on 4 vCPUs (AMD EPYC), summing to 44 s.", "BoltzTraP2, band interpolation and search for valleys (13 atoms, 14 bands, 96 irreducible k-points): 2 s on 4 vCPUs (Intel Xeon).", "Together these used 2.1 vCPU-hours."]}}